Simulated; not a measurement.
{"formula": "SrAg5Ga7", "space_group": "Imm2", "property": "orbital make-up of the electronic states", "method": {"name": "r²SCAN, with Löwdin's projections of the states", "program": "our DFT code", "known_error": "In our tests on 61 crystals, our DFT code and VASP agreed within 0.05 eV on a centre and 1 point on a share nine times in ten, but another choice of orbitals often changes a share by 10 to 60% of itself, and typically moves a centre by 0.1 eV, or by 0.3 for an early metal's d and 0.7 for a metal's p."}, "notes": ["Our DFT code projects the states on free atoms' orbitals, made orthogonal by Löwdin's method, and our own script averages over energy, so counts and shares are approximate.", "A shell's centre is the mean energy of the middle 80% of its filled states, over all its element's atoms, and its marks are the means around their 10% and 90% points. Its count includes its share of the bonds, so a formally empty shell has one too.", "Energies are from the Fermi level, and states are counted down to −12 eV, or −17 for Ga 4s and Ga 4p. A shell may have gaps between its marks, so its centre is a mean and needn't be a level. Weight in a distant band can pull a mark far out, and the centre too.", "Densities of states are of both spins, and are converged to about 5%, except beside narrow peaks and in dips. Those at the Fermi level are averaged over about 0.1 eV, so beside a steep edge they take in its tail.", "The rest of the states lies in shells that aren't named, such as most elements' outer s, or in no orbital, as between the atoms. Most metals' empty p shells aren't projected on, so their neighbours' counts and shares take in part of that weight.", "The empty d shell of Sr is projected on for the shares, and not for the counts.", "The d shell of Sr is wide enough to take in part of the neighbours' states, so its weight at the Fermi level can be too high."], "values": {"filled_shells": {"Ag 4d": {"electrons_per_atom": 9.8, "centre_eV": -5.48, "lower_mark_eV": -6.8, "upper_mark_eV": -4.2}, "Ga 4s": {"electrons_per_atom": 1.3, "centre_eV": -6.09, "lower_mark_eV": -9.6, "upper_mark_eV": -1.4}, "Ga 4p": {"electrons_per_atom": 2.3, "centre_eV": -3.55, "lower_mark_eV": -8.0, "upper_mark_eV": -0.7}}, "states_at_the_fermi_level_per_eV_per_atom": 0.27, "mean_states_per_eV_per_atom_in_ranges_from_the_fermi_level": {"−1.5 to 0 eV": 0.33, "−0.3 to 0 eV": 0.28, "0 to 0.3 eV": 0.28, "0 to 1.5 eV": 0.3}, "shares_at_the_fermi_level_percent": {"Ga 4p": 54, "Ga 4s": 17, "Sr 4d": 11, "Ag 4d": 8, "the rest": 11}, "states_at_the_fermi_level_per_eV_per_atom_of_its_element": {"Sr 4d": 0.37, "Ag 4d": 0.054, "Ga 4s": 0.086, "Ga 4p": 0.27}}, "structure": {"cell": {"a": 5.626, "b": 9.343, "c": 9.199}, "sites": [["Sr", "2a", 0, 0, 0], ["Ag", "2b", 0, 0.5, 0.2916], ["Ag", "8e", 0.2485, 0.2554, 0.7437], ["Ga", "2a", 0, 0, 0.3587], ["Ga", "2a", 0, 0, 0.6432], ["Ga", "2b", 0, 0.5, 0.7375], ["Ga", "4d", 0, 0.2803, 0.4923], ["Ga", "4d", 0, 0.3565, 0.0067]], "relaxed_in": "r²SCAN", "starting_structure": "a calculated one from the Alexandria database"}, "ground_state": {"method": "r²SCAN", "program": "our DFT code", "energy_above_hull_meV_per_atom": 79, "magnetic_order": "none"}, "notes_on_the_results": {"notes": ["Within 1.5 eV of the Fermi level the density of states, per eV and atom and averaged over about 0.1 eV, is highest (0.44) at −1.30 eV. Within 1.5 eV of the Fermi level it is lowest (0.26) at +0.05 eV."]}, "run_times": {"this_property": ["Our DFT code, r²SCAN single point with density of states, 2 runs (13 atoms, 8×8×8 k-mesh, 14×14×14 k-mesh for the density of states): 1.8 min each on 16 vCPUs (AMD EPYC).", "Of these, the runs added for the analysis of the shells (methods run: r²SCAN) used 29 vCPU-minutes.", "Of these, the runs added for the analysis of the Fermi level (methods run: r²SCAN) used 28 vCPU-minutes.", "A calculation may also rest on runs that weren't added for it."]}}